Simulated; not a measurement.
{"series": "Films of Nb (bcc) with diffuse faces", "what_changes": "the face and the current's direction", "about": "These values are gathered from the members' own records, and the series may have further members that aren't given here. A pair of members is compared in the methods that have both. The methods disagree on it if two put it in opposite orders, each by more than any stated margin, and it's otherwise too close to tell if one is within that margin. Signs are counted likewise. A percentage is null where the mean size is within the margin. Agreement between methods doesn't show that they're right.", "quantities": [{"quantity": "the resistivity at 10 nm and 295 K, in µΩ cm", "methods_and_checks": ["Plane-wave PAW DFT, on perfect crystals, each at its functional's own 0 K lattice. Each film or square line is a flawless single crystal at 295 K, with the bulk's bands, and with walls that are assumed to scatter every electron diffusely. Grain boundaries, liners, surface states and confinement are left out, so the narrowest widths only show that model's limit. It's solved in the relaxation-time approximation, in which each state takes the transport time of the nearest patch of the Fermi surface in the bulk's full Boltzmann solution for scattering by phonons. A mean is over 192 evenly spread orientations, as for long grains in series. This model passed its lab check on elemental metals' films. With diffuse faces the main method differed from 16 measured rises in resistivity of thin single-crystal films, of 6 elemental metals and nearly all from one laboratory, by 39% on average (12 too low), where our limit for passing is 50%, and gave about half of the one magnet's. It differed from 12 less certain values by a factor of 1.5 on average. An earlier study of this model missed a stricter limit on more films. Lines are unchecked. No compound has a firm check. The indices count a conventional cell whose a, b and c are 3.30, 3.30 and 3.30 Å. In r²SCAN, RPBE and r²SCAN with spin–orbit coupling the program warned that its phonons hadn't converged with their meshes."], "members": [{"member": "(001), with the current along [100]", "r²SCAN": 21.8, "PBEsol": 17.9, "RPBE": 19.8, "r²SCAN with spin–orbit coupling": 21.7}, {"member": "(001), with the current at right angles to [100]", "r²SCAN": 21.8, "PBEsol": 17.9, "RPBE": 19.8, "r²SCAN with spin–orbit coupling": 21.7}, {"member": "(110), with the current along [1-11]", "r²SCAN": 21.2, "PBEsol": 17.4, "RPBE": 19.3, "r²SCAN with spin–orbit coupling": 21.2}, {"member": "(110), with the current at right angles to [1-11]", "r²SCAN": 21.5, "PBEsol": 17.6, "RPBE": 19.6, "r²SCAN with spin–orbit coupling": 21.4}, {"member": "(111), with the current along [10-1]", "r²SCAN": 21.3, "PBEsol": 17.5, "RPBE": 19.4, "r²SCAN with spin–orbit coupling": 21.3}, {"member": "(111), with the current at right angles to [10-1]", "r²SCAN": 21.3, "PBEsol": 17.5, "RPBE": 19.4, "r²SCAN with spin–orbit coupling": 21.3}], "agreement": {"margin": 0.2, "all methods": {"on_each_member's_sign": {"agree": 6, "disagree": 0}, "on_each_pair's_order": {"agree": 6, "disagree": 0, "too_close_to_tell": 9}}, "PBEsol against r²SCAN": {"on_each_member's_sign": {"agree": 6, "disagree": 0}, "on_each_pair's_order": {"agree": 8, "disagree": 0, "too_close_to_tell": 7}, "mean_difference": -3.85, "mean_absolute_difference_as_percent_of_the_mean_size": 17.9, "mean_absolute_difference_in_changes_between_members_as_percent_of_their_mean_size": 19.1}, "RPBE against r²SCAN": {"on_each_member's_sign": {"agree": 6, "disagree": 0}, "on_each_pair's_order": {"agree": 7, "disagree": 0, "too_close_to_tell": 8}, "mean_difference": -1.93, "mean_absolute_difference_as_percent_of_the_mean_size": 9.0, "mean_absolute_difference_in_changes_between_members_as_percent_of_their_mean_size": 17.0}, "r²SCAN with spin–orbit coupling against r²SCAN": {"on_each_member's_sign": {"agree": 6, "disagree": 0}, "on_each_pair's_order": {"agree": 8, "disagree": 0, "too_close_to_tell": 7}, "mean_difference": -0.05, "mean_absolute_difference_as_percent_of_the_mean_size": 0.2, "mean_absolute_difference_in_changes_between_members_as_percent_of_their_mean_size": 19.1}}}]}